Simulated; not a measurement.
{"material": "CdS₀.₇₅Te₀.₂₅/AlAs₀.₁₈₇₅Sb₀.₈₁₂₅ on AlAs₀.₁₈₇₅Sb₀.₈₁₂₅(110)", "family": "junctions between semiconductors of different families", "design": {"substrate": "AlAs0.1875Sb0.8125", "face": "110", "first": "CdS0.75Te0.25", "second": "AlAs0.1875Sb0.8125"}, "junction": "CdS₀.₇₅Te₀.₂₅/AlAs₀.₁₈₇₅Sb₀.₈₁₂₅ on AlAs₀.₁₈₇₅Sb₀.₈₁₂₅(110)", "substrate": "AlAs0.1875Sb0.8125", "face": "110", "method": "VASP. Each layer is strained to the substrate's lattice and relaxed in r²SCAN+rVV10. Its band edges are HSE06's, plus the shift that spin–orbit coupling gives the valence edge in r²SCAN. A superlattice of the two, relaxed in r²SCAN, lines them up. An alloy's conduction edge is the centre of its lowest unfolded valley. Its valence edge comes from the centre of its cell's three top levels, split again by the standard three-band formula, with its parents' calculated splitting under this strain and the cell's own strength of spin–orbit coupling.", "check_against_measurements": {"summary": "Against 14 measured junctions between families, the barrier for holes missed by 0.38 eV on average and by up to 0.75. Ten have germanium or its tin alloy as one side, six of them from one laboratory, and all ten steps came out too large in size. Only two join a III–V to a II–VI, and both came out about 0.2 eV too small. The other two, with silicon and copper chloride, came out 0.6 eV too small, and silicon-rich layers were left out of these rules after that was seen. Ten were measured on (001), where the offset depends on the interface's make-up, and all were calculated on (110). Barriers for electrons missed by 0.34 on average, their changes were no better than predicting none, and the gaps weren't scored.", "properties": {"barrier for holes": {"bar": "missed, with values 0.38 eV off on average against a bar of 0.34, though its error in a change is 0.17 where predicting no change has 0.49", "least_change_taken_as_resolved": "0.65 eV"}}, "failed": {"barrier for electrons": "an error in a change of 0.34 eV, against a bar of 0.17 and 0.33 for predicting no change"}}, "limits": "The atoms are at rest and the interfaces abrupt. Each layer is taken as coherent and uniform, whether or not it could be grown so. This method's gaps are mostly too small, by up to about 0.3 eV in cubic III–V compounds, 0.5 in cubic II–VI ones and 0.9 in ZnO, so it can close a narrow gap that is really open. Real interfaces between families mix and dope each other, which is left out. Against the centre of the top levels in cells of 256 atoms, in r²SCAN without spin–orbit coupling, an alloy's valence edge was mostly within 0.04 eV, but up to 0.12 too low in alloys of very unlike anions, whose highest, partly localised level lay up to 0.18 above it. The small cell also mixes the valleys, so the conduction edge can lie 0.3 eV above the cell's lowest level, and is then uncertain by about 0.1.", "definition": "A barrier is the step in energy that a carrier meets in passing from the first layer into the second, as the mean of the superlattice's two interfaces. For electrons it is the second layer's conduction edge less the first's, and for holes the first layer's valence edge less the second's.", "barriers_eV": {"HSE06": {"electrons": 1.11, "holes": -0.943}, "HSE06 with spin–orbit coupling": {"electrons": 1.11, "holes": -1.009}}, "alignment_as_calculated": "of type II, with electrons in the first layer and holes in the second, whose edges lie 0.39 eV apart (within the method's error of touching)", "first_layer": {"material": "CdS0.75Te0.25", "cell": "one special quasirandom structure of 32 atoms", "unstrained_a_by_Vegards_law_A": 6.029, "mean_strain_in_plane_percent": 0.7, "strain_along_growth_axis_percent": -0.82, "mean_tensile_stress_in_plane_GPa": 0.7, "mean_bond_lengths_A": {"Cd–S": 2.565, "Cd–Te": 2.79}, "band_gap_eV": {"HSE06": 1.516, "HSE06 with spin–orbit coupling": 1.394}, "HSE06_valleys_above_conduction_edge_eV": {"Γ": [0.0], "L": [1.71, 1.71, 1.8, 1.79], "X": [2.25, 2.24, 2.17], "Δ": [2.35, 2.35, 2.29]}, "splitting_of_top_two_valence_bands_from_its_parents_under_this_strain_eV": 0.041, "small_cells_own_highest_level_above_the_valence_edge_eV": 0.15, "structure_before_relaxing": {"cell_A": [[8.586, 0.0, 0.0], [0.0, 12.142, 0.0], [0.0, 0.0, 8.491]], "symbols": ["Cd", "S", "Cd", "S", "Cd", "S", "Cd", "S", "Cd", "S", "Cd", "S", "Cd", "Te", "Cd", "S", "Cd", "S", "Cd", "S", "Cd", "Te", "Cd", "Te", "Cd", "S", "Cd", "S", "Cd", "Te", "Cd", "S"], "positions_A": [[0.0, 0.0, 1.061], [0.0, 1.518, 3.184], [2.146, 3.036, 3.184], [2.146, 4.553, 1.061], [0.0, 0.0, 5.307], [0.0, 1.518, 7.43], [2.146, 3.036, 7.43], [2.146, 4.553, 5.307], [0.0, 6.071, 1.061], [0.0, 7.589, 3.184], [2.146, 9.106, 3.184], [2.146, 10.624, 1.061], [0.0, 6.071, 5.307], [0.0, 7.589, 7.43], [2.146, 9.106, 7.43], [2.146, 10.624, 5.307], [4.293, 0.0, 1.061], [4.293, 1.518, 3.184], [6.439, 3.036, 3.184], [6.439, 4.553, 1.061], [4.293, 0.0, 5.307], [4.293, 1.518, 7.43], [6.439, 3.036, 7.43], [6.439, 4.553, 5.307], [4.293, 6.071, 1.061], [4.293, 7.589, 3.184], [6.439, 9.106, 3.184], [6.439, 10.624, 1.061], [4.293, 6.071, 5.307], [4.293, 7.589, 7.43], [6.439, 9.106, 7.43], [6.439, 10.624, 5.307]]}, "structure_after_relaxing": {"cell_A": [[8.586, 0.0, 0.0], [0.0, 12.142, 0.0], [0.0, 0.0, 8.456]], "symbols": ["Cd", "S", "Cd", "S", "Cd", "S", "Cd", "S", "Cd", "S", "Cd", "S", "Cd", "Te", "Cd", "S", "Cd", "S", "Cd", "S", "Cd", "Te", "Cd", "Te", "Cd", "S", "Cd", "S", "Cd", "Te", "Cd", "S"], "positions_A": [[0.014, -0.005, 1.077], [0.03, 1.482, 3.148], [2.139, 2.941, 3.161], [2.123, 4.514, 1.133], [-0.0, 0.037, 5.261], [0.045, 1.468, 7.42], [2.006, 3.152, 7.405], [2.122, 4.497, 5.21], [-0.003, 5.956, 1.222], [0.02, 7.655, 3.127], [2.135, 9.086, 3.156], [2.11, 10.68, 1.156], [0.154, 6.11, 5.122], [0.021, 7.643, 7.437], [2.146, 9.436, 7.402], [2.111, 10.688, 5.184], [4.286, -0.155, 1.208], [4.254, 1.485, 3.144], [6.434, 2.796, 3.048], [6.457, 4.516, 1.153], [4.296, -0.11, 5.123], [4.264, 1.483, 7.416], [6.599, 3.011, 7.559], [6.456, 4.523, 5.226], [4.29, 5.927, 1.201], [4.272, 7.645, 3.131], [6.451, 9.053, 3.172], [6.477, 10.672, 1.152], [4.133, 6.076, 5.141], [4.273, 7.646, 7.437], [6.441, 9.398, 7.387], [6.476, 10.684, 5.181]]}}, "second_layer": {"material": "AlAs0.1875Sb0.8125", "cell": "one special quasirandom structure of 32 atoms", "unstrained_a_by_Vegards_law_A": 6.071, "mean_strain_in_plane_percent": 0.0, "strain_along_growth_axis_percent": 0.01, "mean_tensile_stress_in_plane_GPa": 0.0, "mean_bond_lengths_A": {"Al–As": 2.504, "Al–Sb": 2.66}, "band_gap_eV": {"HSE06": 1.682, "HSE06 with spin–orbit coupling": 1.495}, "HSE06_valleys_above_conduction_edge_eV": {"X": [0.04, 0.02, 0.0], "Δ": [0.08, 0.04, 0.04], "L": [0.28, 0.28, 0.28, 0.28], "Γ": [0.47]}, "splitting_of_top_two_valence_bands_from_its_parents_under_this_strain_eV": 0.0, "small_cells_own_highest_level_above_the_valence_edge_eV": 0.02, "structure_before_relaxing": {"cell_A": [[8.586, 0.0, 0.0], [0.0, 12.142, 0.0], [0.0, 0.0, 8.586]], "symbols": ["Al", "As", "Al", "As", "Al", "Sb", "Al", "Sb", "Al", "As", "Al", "Sb", "Al", "Sb", "Al", "Sb", "Al", "Sb", "Al", "Sb", "Al", "Sb", "Al", "Sb", "Al", "Sb", "Al", "Sb", "Al", "Sb", "Al", "Sb"], "positions_A": [[0.0, 0.0, 1.073], [0.0, 1.518, 3.22], [2.146, 3.036, 3.22], [2.146, 4.553, 1.073], [0.0, 0.0, 5.366], [0.0, 1.518, 7.512], [2.146, 3.036, 7.512], [2.146, 4.553, 5.366], [0.0, 6.071, 1.073], [0.0, 7.589, 3.22], [2.146, 9.106, 3.22], [2.146, 10.624, 1.073], [0.0, 6.071, 5.366], [0.0, 7.589, 7.512], [2.146, 9.106, 7.512], [2.146, 10.624, 5.366], [4.293, 0.0, 1.073], [4.293, 1.518, 3.22], [6.439, 3.036, 3.22], [6.439, 4.553, 1.073], [4.293, 0.0, 5.366], [4.293, 1.518, 7.512], [6.439, 3.036, 7.512], [6.439, 4.553, 5.366], [4.293, 6.071, 1.073], [4.293, 7.589, 3.22], [6.439, 9.106, 3.22], [6.439, 10.624, 1.073], [4.293, 6.071, 5.366], [4.293, 7.589, 7.512], [6.439, 9.106, 7.512], [6.439, 10.624, 5.366]]}, "structure_after_relaxing": {"cell_A": [[8.586, 0.0, 0.0], [0.0, 12.142, 0.0], [0.0, 0.0, 8.587]], "symbols": ["Al", "As", "Al", "As", "Al", "Sb", "Al", "Sb", "Al", "As", "Al", "Sb", "Al", "Sb", "Al", "Sb", "Al", "Sb", "Al", "Sb", "Al", "Sb", "Al", "Sb", "Al", "Sb", "Al", "Sb", "Al", "Sb", "Al", "Sb"], "positions_A": [[0.003, 0.093, 1.179], [0.026, 1.553, 3.2], [2.047, 3.042, 3.125], [2.099, 4.553, 1.12], [0.018, 0.115, 5.255], [0.02, 1.538, 7.527], [2.119, 3.152, 7.628], [2.109, 4.545, 5.34], [0.095, 6.065, 1.172], [0.02, 7.554, 3.194], [2.041, 9.014, 3.217], [2.108, 10.624, 1.112], [0.009, 6.157, 5.257], [0.017, 7.55, 7.53], [2.125, 9.132, 7.512], [2.108, 10.625, 5.324], [4.294, -0.026, 1.095], [4.277, 1.556, 3.203], [6.549, 2.95, 3.211], [6.466, 4.561, 1.111], [4.279, -0.0, 5.345], [4.267, 1.548, 7.531], [6.457, 3.063, 7.517], [6.48, 4.553, 5.326], [4.178, 5.955, 1.101], [4.279, 7.568, 3.2], [6.55, 8.992, 3.202], [6.482, 10.624, 1.112], [4.289, 6.044, 5.349], [4.276, 7.558, 7.539], [6.461, 9.107, 7.527], [6.48, 10.624, 5.326]]}}, "superlattice_before_relaxing": {"cell_A": [[8.586, 0.0, 0.0], [0.0, 12.142, 0.0], [0.0, 0.0, 34.086]], "symbols": ["Cd", "S", "Cd", "S", "Cd", "S", "Cd", "S", "Cd", "S", "Cd", "S", "Cd", "Te", "Cd", "S", "Cd", "S", "Cd", "S", "Cd", "Te", "Cd", "Te", "Cd", "S", "Cd", "S", "Cd", "Te", "Cd", "S", "Cd", "S", "Cd", "S", "Cd", "S", "Cd", "S", "Cd", "S", "Cd", "S", "Cd", "Te", "Cd", "S", "Cd", "S", "Cd", "S", "Cd", "Te", "Cd", "Te", "Cd", "S", "Cd", "S", "Cd", "Te", "Cd", "S", "Al", "As", "Al", "As", "Al", "Sb", "Al", "Sb", "Al", "As", "Al", "Sb", "Al", "Sb", "Al", "Sb", "Al", "Sb", "Al", "Sb", "Al", "Sb", "Al", "Sb", "Al", "Sb", "Al", "Sb", "Al", "Sb", "Al", "Sb", "Al", "As", "Al", "As", "Al", "Sb", "Al", "Sb", "Al", "As", "Al", "Sb", "Al", "Sb", "Al", "Sb", "Al", "Sb", "Al", "Sb", "Al", "Sb", "Al", "Sb", "Al", "Sb", "Al", "Sb", "Al", "Sb", "Al", "Sb"], "positions_A": [[0.014, 12.137, 1.077], [0.03, 1.482, 3.148], [2.139, 2.941, 3.161], [2.123, 4.514, 1.133], [8.585, 0.037, 5.261], [0.045, 1.468, 7.42], [2.006, 3.152, 7.405], [2.122, 4.497, 5.21], [8.583, 5.956, 1.222], [0.02, 7.655, 3.127], [2.135, 9.086, 3.156], [2.11, 10.68, 1.156], [0.154, 6.11, 5.122], [0.021, 7.643, 7.437], [2.146, 9.436, 7.402], [2.111, 10.688, 5.184], [4.286, 11.987, 1.208], [4.254, 1.485, 3.144], [6.434, 2.796, 3.048], [6.457, 4.516, 1.153], [4.296, 12.032, 5.123], [4.264, 1.483, 7.416], [6.599, 3.011, 7.559], [6.456, 4.523, 5.226], [4.29, 5.927, 1.201], [4.272, 7.645, 3.131], [6.451, 9.053, 3.172], [6.477, 10.672, 1.152], [4.133, 6.076, 5.141], [4.273, 7.646, 7.437], [6.441, 9.398, 7.387], [6.476, 10.684, 5.181], [0.014, 12.137, 9.534], [0.03, 1.482, 11.604], [2.139, 2.941, 11.617], [2.123, 4.514, 9.589], [8.585, 0.037, 13.717], [0.045, 1.468, 15.876], [2.006, 3.152, 15.861], [2.122, 4.497, 13.666], [8.583, 5.956, 9.678], [0.02, 7.655, 11.583], [2.135, 9.086, 11.612], [2.11, 10.68, 9.612], [0.154, 6.11, 13.578], [0.021, 7.643, 15.893], [2.146, 9.436, 15.858], [2.111, 10.688, 13.64], [4.286, 11.987, 9.665], [4.254, 1.485, 11.6], [6.434, 2.796, 11.505], [6.457, 4.516, 9.609], [4.296, 12.032, 13.58], [4.264, 1.483, 15.872], [6.599, 3.011, 16.016], [6.456, 4.523, 13.682], [4.29, 5.927, 9.657], [4.272, 7.645, 11.587], [6.451, 9.053, 11.628], [6.477, 10.672, 9.608], [4.133, 6.076, 13.597], [4.273, 7.646, 15.893], [6.441, 9.398, 15.843], [6.476, 10.684, 13.637], [0.003, 0.093, 18.092], [0.026, 1.553, 20.112], [2.047, 3.042, 20.038], [2.099, 4.553, 18.033], [0.018, 0.115, 22.168], [0.02, 1.538, 24.44], [2.119, 3.152, 24.54], [2.109, 4.545, 22.252], [0.095, 6.065, 18.085], [0.02, 7.554, 20.106], [2.041, 9.014, 20.13], [2.108, 10.624, 18.024], [0.009, 6.157, 22.17], [0.017, 7.55, 24.442], [2.125, 9.132, 24.424], [2.108, 10.625, 22.237], [4.294, 12.116, 18.007], [4.277, 1.556, 20.116], [6.549, 2.95, 20.123], [6.466, 4.561, 18.023], [4.279, 12.142, 22.257], [4.267, 1.548, 24.443], [6.457, 3.063, 24.429], [6.48, 4.553, 22.238], [4.178, 5.955, 18.013], [4.279, 7.568, 20.112], [6.55, 8.992, 20.114], [6.482, 10.624, 18.024], [4.289, 6.044, 22.261], [4.276, 7.558, 24.451], [6.461, 9.107, 24.439], [6.48, 10.624, 22.238], [0.003, 0.093, 26.678], [0.026, 1.553, 28.699], [2.047, 3.042, 28.624], [2.099, 4.553, 26.619], [0.018, 0.115, 30.754], [0.02, 1.538, 33.026], [2.119, 3.152, 33.127], [2.109, 4.545, 30.839], [0.095, 6.065, 26.671], [0.02, 7.554, 28.693], [2.041, 9.014, 28.716], [2.108, 10.624, 26.611], [0.009, 6.157, 30.756], [0.017, 7.55, 33.029], [2.125, 9.132, 33.011], [2.108, 10.625, 30.823], [4.294, 12.116, 26.594], [4.277, 1.556, 28.702], [6.549, 2.95, 28.71], [6.466, 4.561, 26.61], [4.279, 12.142, 30.844], [4.267, 1.548, 33.03], [6.457, 3.063, 33.016], [6.48, 4.553, 30.825], [4.178, 5.955, 26.6], [4.279, 7.568, 28.699], [6.55, 8.992, 28.701], [6.482, 10.624, 26.61], [4.289, 6.044, 30.848], [4.276, 7.558, 33.038], [6.461, 9.107, 33.026], [6.48, 10.624, 30.825]]}, "superlattice_after_relaxing": {"cell_A": [[8.586, 0.0, 0.0], [0.0, 12.142, 0.0], [0.0, 0.0, 34.086]], "symbols": ["Cd", "S", "Cd", "S", "Cd", "S", "Cd", "S", "Cd", "S", "Cd", "S", "Cd", "Te", "Cd", "S", "Cd", "S", "Cd", "S", "Cd", "Te", "Cd", "Te", "Cd", "S", "Cd", "S", "Cd", "Te", "Cd", "S", "Cd", "S", "Cd", "S", "Cd", "S", "Cd", "S", "Cd", "S", "Cd", "S", "Cd", "Te", "Cd", "S", "Cd", "S", "Cd", "S", "Cd", "Te", "Cd", "Te", "Cd", "S", "Cd", "S", "Cd", "Te", "Cd", "S", "Al", "As", "Al", "As", "Al", "Sb", "Al", "Sb", "Al", "As", "Al", "Sb", "Al", "Sb", "Al", "Sb", "Al", "Sb", "Al", "Sb", "Al", "Sb", "Al", "Sb", "Al", "Sb", "Al", "Sb", "Al", "Sb", "Al", "Sb", "Al", "As", "Al", "As", "Al", "Sb", "Al", "Sb", "Al", "As", "Al", "Sb", "Al", "Sb", "Al", "Sb", "Al", "Sb", "Al", "Sb", "Al", "Sb", "Al", "Sb", "Al", "Sb", "Al", "Sb", "Al", "Sb", "Al", "Sb"], "positions_A": [[0.008, 11.952, 0.97], [0.037, 1.25, 3.109], [2.144, 2.723, 3.083], [2.156, 4.384, 1.054], [8.586, -0.147, 5.247], [0.043, 1.272, 7.407], [2.009, 2.953, 7.356], [2.116, 4.278, 5.137], [8.586, 5.905, 0.957], [0.029, 7.447, 3.046], [2.143, 8.884, 3.113], [2.155, 10.457, 1.038], [0.152, 5.905, 5.048], [0.02, 7.42, 7.384], [2.146, 9.218, 7.327], [2.11, 10.496, 5.12], [4.292, 11.969, 0.921], [4.255, 1.256, 3.052], [6.44, 2.57, 2.907], [6.433, 4.383, 1.025], [4.299, 11.841, 5.059], [4.267, 1.281, 7.364], [6.598, 2.824, 7.458], [6.464, 4.298, 5.095], [4.295, 5.949, 1.006], [4.268, 7.446, 3.126], [6.448, 8.826, 3.148], [6.437, 10.446, 1.068], [4.136, 5.844, 5.107], [4.276, 7.427, 7.397], [6.444, 9.184, 7.326], [6.481, 10.487, 5.125], [0.012, 11.936, 9.527], [0.024, 1.262, 11.618], [2.132, 2.727, 11.583], [2.12, 4.306, 9.554], [8.584, -0.17, 13.761], [0.07, 1.363, 15.957], [1.995, 3.189, 15.984], [2.115, 4.282, 13.636], [8.583, 5.764, 9.658], [0.017, 7.445, 11.59], [2.133, 8.882, 11.535], [2.109, 10.472, 9.536], [0.142, 5.877, 13.586], [0.041, 7.468, 15.9], [2.138, 9.342, 15.808], [2.111, 10.506, 13.548], [4.281, 11.795, 9.627], [4.254, 1.273, 11.581], [6.435, 2.587, 11.417], [6.461, 4.311, 9.526], [4.291, 11.855, 13.602], [4.23, 1.402, 15.867], [6.602, 2.932, 16.032], [6.447, 4.3, 13.597], [4.29, 5.723, 9.631], [4.271, 7.437, 11.571], [6.448, 8.858, 11.565], [6.473, 10.468, 9.543], [4.126, 5.847, 13.575], [4.24, 7.457, 15.862], [6.439, 9.247, 15.809], [6.467, 10.494, 13.574], [0.014, 0.322, 18.031], [0.021, 1.739, 20.107], [2.036, 3.222, 20.127], [2.07, 4.711, 18.143], [0.018, 0.29, 22.167], [0.021, 1.722, 24.448], [2.12, 3.337, 24.6], [2.114, 4.742, 22.323], [0.089, 6.196, 18.231], [0.012, 7.747, 20.178], [2.028, 9.201, 20.187], [2.07, 10.822, 18.106], [0.005, 6.341, 22.234], [0.017, 7.749, 24.491], [2.127, 9.327, 24.503], [2.111, 10.804, 22.302], [4.285, 12.209, 18.142], [4.279, 1.757, 20.16], [6.556, 3.142, 20.23], [6.482, 4.703, 18.123], [4.277, 12.328, 22.292], [4.267, 1.733, 24.477], [6.456, 3.246, 24.515], [6.474, 4.747, 22.335], [4.169, 6.035, 18.105], [4.285, 7.768, 20.111], [6.562, 9.204, 20.148], [6.517, 10.83, 18.056], [4.291, 6.25, 22.282], [4.277, 7.754, 24.481], [6.461, 9.302, 24.505], [6.476, 10.809, 22.292], [0.004, 0.287, 26.696], [0.03, 1.753, 28.709], [2.05, 3.245, 28.688], [2.102, 4.744, 26.673], [0.014, 0.314, 30.748], [-0.003, 1.679, 33.023], [2.136, 3.217, 33.148], [2.105, 4.737, 30.923], [0.096, 6.254, 26.705], [0.026, 7.748, 28.712], [2.043, 9.211, 28.817], [2.11, 10.816, 26.696], [0.009, 6.367, 30.765], [-0.003, 7.762, 33.008], [2.137, 9.287, 33.156], [2.103, 10.813, 30.953], [4.296, 12.307, 26.625], [4.276, 1.754, 28.72], [6.55, 3.146, 28.803], [6.468, 4.75, 26.692], [4.286, 12.317, 30.833], [4.302, 1.702, 32.998], [6.456, 3.234, 33.132], [6.49, 4.747, 30.938], [4.18, 6.147, 26.626], [4.278, 7.756, 28.724], [6.552, 9.178, 28.785], [6.482, 10.814, 26.685], [4.293, 6.234, 30.87], [4.302, 7.773, 33.026], [6.455, 9.311, 33.158], [6.488, 10.814, 30.92]]}, "run_times": ["r²SCAN+rVV10 relaxation of a strained layer in VASP, 2 runs (32 atoms): 1,250 to 2,331 s each on 16 vCPUs (AMD EPYC).", "r²SCAN and HSE06 levels of a strained layer in VASP, 2 runs (32 atoms): 710 to 2,960 s each on 16 vCPUs (AMD EPYC).", "r²SCAN levels of a strained layer, without and with spin–orbit coupling, in VASP, 2 runs (32 atoms): 543 to 1,052 s each on 16 vCPUs (AMD EPYC).", "r²SCAN relaxation of the superlattice in VASP, 2 runs (128 atoms): 1,402 to 4,366 s each on 60 vCPUs (AMD EPYC, Intel Xeon)."]}